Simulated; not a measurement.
{"formula": "Ag2PS3", "space_group": "P2_12_12_1", "property": "elastic stiffness", "method": {"name": "r²SCAN, from the stresses under strains of about 1% with the atoms relaxed, at 0 K", "program": "dft", "known_error": "In our tests of r²SCAN on semiconductors and insulators without moments, the bulk modulus was typically 6% from the measured one (167 crystals), and the shear modulus 4%, mostly too high (57)."}, "notes": ["The constants are the independent ones, in Voigt's notation, with x along a and y in the plane of a and b.", "The first three moduli are a polycrystal's, as Hill's means of Reuss's and Voigt's bounds, and they give the sound speeds and the Debye temperature. The hydrostatic bulk modulus is a single crystal's, in the limit of zero pressure. The minimum conductivity is Cahill's estimate of what vibrations alone would carry in the same solid fully disordered, at high temperature, and isn't the crystal's.", "An elastically stable crystal can still have unstable vibrations.", "The remaining notes are on the crystal's structure and ground state.", "r²SCAN puts Cu's and Ag's filled d levels too high, so such a compound's gap is typically 0.6 to 1.1 eV too narrow, and can close."], "structure": {"cell": {"a": 6.293, "b": 11.113, "c": 14.146}, "sites": [["Ag", "4a", -0.0275, 0.1884, 0.3877], ["Ag", "4a", 0.0849, 0.1438, 0.6091], ["Ag", "4a", 0.0944, 0.8768, 0.6363], ["Ag", "4a", 0.2108, 0.7934, 0.3769], ["P", "4a", 0.0692, 0.5025, 0.4581], ["P", "4a", 0.1124, 0.4702, 0.2984], ["S", "4a", 0.086, 0.166, 0.0341], ["S", "4a", 0.1056, 0.8628, 0.991], ["S", "4a", 0.139, 0.4868, 0.0156], ["S", "4a", 0.1809, 0.9685, 0.2606], ["S", "4a", 0.2164, 0.3845, 0.7511], ["S", "4a", 0.235, 0.6904, 0.7872]], "relaxed_in": "r²SCAN", "starting_structure": "a measured one from the Crystallography Open Database"}, "values": {"bulk_modulus_GPa": 35.0, "shear_modulus_GPa": 14.2, "young_modulus_GPa": 37.6, "poisson_ratio": 0.32, "elastically_stable": true, "elastic_constants_GPa": {"C11": 74.1, "C12": 28.0, "C13": 21.4, "C22": 60.9, "C23": 25.6, "C33": 41.1, "C44": 15.7, "C55": 10.1, "C66": 14.2}, "density_g_per_cm3": 4.6, "hydrostatic_bulk_modulus_GPa": 33.7, "bulk_modulus_bounds_GPa": [33.7, 36.2], "shear_modulus_bounds_GPa": [13.7, 14.7], "universal_anisotropy_index": 0.45, "bulk_over_shear_modulus": 2.46, "young_moduli_along_x_y_z_GPa": [58.2, 41.5, 28.8], "linear_compressibilities_along_x_y_z_per_TPa": [6.12, 6.39, 17.2], "longitudinal_sound_speed_km_per_s": 3.42, "transverse_sound_speed_km_per_s": 1.76, "mean_sound_speed_km_per_s": 1.97, "debye_temperature_K": 214, "minimum_lattice_thermal_conductivity_W_per_m_K": 0.51}, "ground_state": {"method": "r²SCAN", "program": "dft", "energy_above_hull_meV_per_atom": 0, "magnetic_order": "none"}, "run_times": {"this_property": ["r²SCAN relaxation in a fixed cell for the elastic constants, 7 runs (48 atoms, 24 k-points): from 65 s (6 steps) to 2.6 min (7 steps) on 16 vCPUs, summing to 13 min."]}}